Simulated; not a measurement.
{"formula": "CsTl2MgCl5", "space_group": "Immm", "property": "effective masses", "method": {"name": "r²SCAN+rVV10 without spin–orbit coupling or phonons, as the bare bands' conductivity masses, averaged over each edge's carriers at 300 K", "program": "The DFT code and BoltzTraP2 26.3.1", "known_error": "Without spin–orbit coupling, masses in compounds of Tl, Pb, Bi, Po or At can be far off, and in our tests on two lead chalcogenides were about four times the measured ones or more."}, "notes": ["A carrier's mass is the harmonic mean over directions.", "The distance to the next band is the least at one k-point, among the states within 0.1 eV of the edge.", "Spin–orbit coupling on its heavy atoms can change the masses markedly.", "Coordinates of k are in the reciprocal axes of the conventional cell.", "The remaining notes are on the crystal's structure and ground state.", "Without spin–orbit coupling, the gap in r²SCAN+rVV10 of a halide of Tl or Pb is typically about 10% too narrow.", "With spin–orbit coupling a gap in r²SCAN+rVV10 is usually too narrow, so it needn't be nearer the real one than the gap without."], "structure": {"cell": {"a": 4.895, "b": 7.404, "c": 14.92}, "sites": [["Cs", "2a", 0, 0, 0], ["Tl", "4j", 0.5, 0, 0.291], ["Mg", "2c", 0.5, 0.5, 0], ["Cl", "2d", 0.5, 0, 0.5], ["Cl", "8l", 0, 0.2363, 0.3787]], "relaxed_in": "r²SCAN+rVV10", "starting_structure": "a calculated one from the Alexandria database"}, "values": {"electron_mass_mₑ": 0.97, "electron_masses_by_direction_mₑ": {"along c": 0.56, "along a": 0.97, "along b": 3.8}, "electron_density_of_states_mass_mₑ": 1.3, "effective_density_of_conduction_states_at_300_K_per_cm3": 3.7e+19, "conduction_bottom_at": "zone-boundary point k = (0, 0, 1)", "distance_to_the_next_conduction_band_eV": 0.22, "hole_mass_mₑ": 0.87, "hole_masses_by_direction_mₑ": {"along c": 0.39, "along a": 1.6, "along b": 3.6}, "hole_density_of_states_mass_mₑ": 1.4, "effective_density_of_valence_states_at_300_K_per_cm3": 4.1e+19, "valence_top_at": "zone-boundary point k = (0, 0, 1)", "distance_to_the_next_valence_band_eV": 0.76}, "ground_state": {"method": "r²SCAN+rVV10", "program": "dft", "energy_above_hull_meV_per_atom": 32, "magnetic_order": "none"}, "run_times": {"this_property": ["r²SCAN+rVV10 single point with band energies (9 atoms, 45 k-points, bands at 42 k-points): 15 s on 4 vCPUs (Intel Xeon).", "r²SCAN+rVV10 single point with band energies, 5 runs (9 atoms, 45 k-points): from 8 s (bands at 261 k-points) to 21 s (bands at 320 k-points) on 16 vCPUs (Intel Xeon), summing to 72 s.", "BoltzTraP2, band interpolation and Boltzmann transport (9 atoms, 3 bands, 678 irreducible k-points): 10 s on 4 vCPUs (AMD EPYC).", "Together these used 21 vCPU-minutes."]}}